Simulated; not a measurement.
{"formula": "Y2IrCu2", "space_group": "C2/m", "property": "Bader charges", "method": {"name": "r²SCAN, with Bader's analysis of the density", "program": "our DFT code", "known_error": "In our tests on over 100 crystals, our DFT code's and VASP's mean charges of an element differed by 0.01 e in the median, and by about 0.3 e at most, in perchlorates, where our DFT code's match a calculation with all the electrons."}, "notes": ["Sites are numbered by element in the order of the structure's list, and are given only where an element's atoms differ by 0.05 e or more.", "A Bader charge is not an oxidation state: in a salt it's usually smaller, and in an alloy it also counts how the atoms share the space.", "Our own script averages the atoms' charges, and gives any maximum of the density on a bond between two like atoms of a non-metal or metalloid to those atoms.", "Electrons between the atoms, as in an electride, count as an atom's unless the density has a maximum there.", "The values leave out spin–orbit coupling."], "values": {"mean_charges_e": {"Y": 1.64, "Ir": -1.74, "Cu": -0.77}, "charges_of_unlike_sites_e": {"Y1": 1.68, "Y2": 1.6, "Cu1": -0.41, "Cu2": -1.12}, "mean_basin_volumes_Å3": {"Y": 16.2, "Ir": 26.4, "Cu": 20.0}}, "structure": {"cell": {"a": 9.96, "b": 4.027, "c": 10.746, "beta": 113.48}, "sites": [["Y", "4i", 0.0162, 0, 0.3414], ["Y", "4i", 0.1985, 0, 0.1239], ["Ir", "4i", 0.2848, 0, 0.6773], ["Cu", "4i", 0.3579, 0, 0.4501], ["Cu", "4i", 0.4823, 0, 0.1076]], "relaxed_in": "r²SCAN", "starting_structure": "a calculated one from the Alexandria database"}, "ground_state": {"method": "r²SCAN", "program": "our DFT code", "energy_above_hull_meV_per_atom": 77, "magnetic_order": "none"}, "run_times": {"this_property": ["Our DFT code, r²SCAN single point with Bader charges (10 atoms, 540 k-points): 34 s on 16 vCPUs (Intel Xeon)."]}}